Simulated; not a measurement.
{"formula": "KCdCrCl6", "space_group": "P-31c", "property": "relaxed structure and formation energy", "method": {"name": "r²SCAN+U+rVV10 (U = 1 eV on Cr)", "program": "dft", "known_error": "On oxides and halides with a U in our tests, it missed measured formation enthalpies by 0.03 eV per atom and volumes by 2% on average. Its competing phases and elements may have used any of our builds. Put on one zero, their energies agreed within 0.13 meV per atom in nine of ten, but about one magnetic run in fifty ended in another state."}, "notes": ["A learned potential took the relaxation's first steps, and DFT finished it. No distortion of lower symmetry was looked for, except any that an order of spins or orbitals brings, so the crystal may be unstable against one.", "The hull is built from a list of measured and predicted phases of these elements, in the same method. Most of those were relaxed by a learned potential and then loosely by DFT, which in a few left the potential's cell as it was.", "The energies of the metals with a U, and of O₂, F₂ and Cl₂, each have a shift that is fitted to measured formation enthalpies.", "The formation energy is relative to bcc K, hcp Cd, Cr's fitted energy and Cl₂'s fitted energy.", "Our list of phases has no other structure of this formula, so none was compared.", "Its gap is called direct or indirect in the zone of the magnetic cell, which is twice as large as the crystal's primitive cell and folds its bands.", "In our tests on five chlorides and bromides, the gap in r²SCAN with a U was up to 1.5 eV too narrow.", "r²SCAN+U+rVV10 can choose the wrong magnetic order, or give one to a crystal that really has none."], "values": {"formation_energy_eV_per_atom": -1.582, "energy_above_hull_meV_per_atom": 26, "band_gap_eV": 3.03, "gap_is_direct": true, "least_direct_gap_eV": 3.03, "density_g_per_cm3": 2.85, "volume_Å3_per_atom": 26.92, "magnetic_order": "antiferromagnetic", "kind_of_order_is_decided_in_this_method": true, "net_moment_μB_per_formula_unit": 0.0, "dimensions_of_bonding": 3, "is_polar": false, "nearest_neighbours_Å": {"Cr–Cl": 2.36, "Cd–Cl": 2.62, "K–Cl": 3.07}, "neighbours": {"K": "6 Cl at 3.07 Å [KCl₆ octahedron, angles 85 to 95°]", "Cd": "6 Cl at 2.62 Å [CdCl₆ octahedron, angles 77 to 95°]", "Cr": "6 Cl at 2.36 Å [CrCl₆ octahedron, angles 87 to 95°]", "Cl": "1 Cr at 2.36 Å, 1 Cd at 2.62 Å (Cr–Cl–Cd 98°) and 1 K at 3.07 Å"}, "shortest_distances_of_other_pairs_Å": {"Cd–Cr": 3.76}, "lowest_mixture_of_other_formulas": [{"formula": "KCdCl3", "space_group": "Pnma", "share_of_atoms": 0.556, "formation_energy_eV_per_atom": -1.751, "structure_is_from": "the Materials Project"}, {"formula": "CrCl3", "space_group": "R-3", "share_of_atoms": 0.444, "formation_energy_eV_per_atom": -1.428, "structure_is_from": "the Materials Project"}], "energy_above_that_mixture_meV_per_atom": 26}, "structure": {"cell": {"a": 6.506, "c": 13.22}, "sites": [["K", "2b", 0, 0, 0], ["Cd", "2c", "1/3", "2/3", 0.25], ["Cr", "2d", "2/3", "1/3", 0.25], ["Cl", "12i", 0.0302, 0.3823, 0.645]], "relaxed_in": "r²SCAN+U+rVV10 (U = 1 eV on Cr)", "before_relaxation": {"source": "a calculated one from the Alexandria database", "space_group": "P-31c", "cell": {"a": 6.615, "c": 13.685}, "sites": [["K", "2b", 0, 0, 0], ["Cd", "2c", "1/3", "2/3", 0.25], ["Cr", "2d", "2/3", "1/3", 0.25], ["Cl", "12i", 0.0335, 0.3869, 0.6484]]}}, "notes_on_the_results": {"notes": ["The lowest orders that were compared lie within 1 meV per magnetic atom of each other, so in this method the crystal would order only below about 10 K, if at all, unless other pairs of spins couple more strongly.", "Through its 6 Cl, Cd shares edges with 3 Cr. Through its 6 Cl, Cr shares edges with 3 Cd. That count leaves out K.", "Occupations of the d shells' natural orbitals, out of 1 for each spin, with U = 1 eV on Cr: Cr, majority 0.98 × 3, 0.37 × 2 and minority 0.25 × 2, 0.08 × 3."]}, "run_times": {"relaxation_and_ground_state": ["The learned potential PET-OMat, first guess at the structure, which DFT may not use (18 atoms): 7 s on 4 vCPUs (Intel Xeon).", "r²SCAN+U+rVV10 single point, 3 runs (18 atoms, 32 k-points, spin-polarised): from 16 s (light settings) to 29 s on 4 vCPUs (Intel Xeon), summing to 67 s.", "r²SCAN+U+rVV10 single point, 6 runs (spin-polarised): from 11 s (36 atoms, 16 k-points, light settings) to 30 s (36 atoms, 54 k-points) on 16 vCPUs, summing to 2.2 min.", "r²SCAN+U+rVV10 relaxation (18 atoms, 32 k-points, spin-polarised, 7 steps): 17 s on 16 vCPUs (Intel Xeon).", "r²SCAN+U+rVV10 single point (18 atoms, 32 k-points, light settings): 25 s on 4 vCPUs (Intel Xeon).", "r²SCAN+U+rVV10 single point with band energies, 2 runs (36 atoms, 54 k-points, spin-polarised): 63 s (bands at 47 k-points) and 89 s (bands at 22 k-points) on 16 vCPUs.", "Together these used 87 vCPU-minutes."]}}